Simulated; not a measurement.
{"formula": "AgCd2AlO4", "space_group": "I-42m", "property": "effective masses", "method": {"name": "r²SCAN without spin–orbit coupling or phonons, as the bare bands' conductivity masses, averaged over each edge's carriers at 300 K", "program": "The DFT code and BoltzTraP2 26.3.1"}, "notes": ["A carrier's mass is the harmonic mean over directions.", "The distance to the next band is the least at one k-point, among the states within 0.1 eV of the edge.", "Coordinates of k are in the reciprocal axes of the conventional cell.", "The remaining notes are on the crystal's structure and ground state.", "r²SCAN puts Cu's and Ag's filled d levels too high, so such a compound's gap is typically 0.8 to 1.5 eV too narrow, and can close."], "caution": "Some of these results are doubtful; see the notes after them.", "values": {"electron_mass_mₑ": 0.24, "electron_masses_by_direction_mₑ": {"in the ab plane": 0.25, "along c": 0.23}, "electron_density_of_states_mass_mₑ": 0.23, "effective_density_of_conduction_states_at_300_K_per_cm3": 2.8e+18, "conduction_bottom_at": "Γ", "distance_to_the_next_conduction_band_eV": "over 5", "hole_mass_mₑ": 2.4, "hole_masses_by_direction_mₑ": {"in the ab plane": 1.7, "along c": 19}, "hole_density_of_states_mass_mₑ": 7.1, "effective_density_of_valence_states_at_300_K_per_cm3": 4.7e+20, "valence_top_at": "near k = (0.56, 0, 0)", "distance_to_the_next_valence_band_eV": 0.83}, "structure": {"cell": {"a": 5.115, "c": 8.757}, "sites": [["Ag", "2a", 0, 0, 0], ["Cd", "4d", 0, 0.5, 0.25], ["Al", "2b", 0, 0, 0.5], ["O", "8i", 0.2011, 0.2011, 0.3854]], "relaxed_in": "r²SCAN", "starting_structure": "a calculated one from the Alexandria database"}, "ground_state": {"method": "r²SCAN", "program": "dft", "energy_above_hull_meV_per_atom": 93, "magnetic_order": "none"}, "notes_on_the_results": {"notes": ["Electrons, whose edge lies at Γ: 0.25 mₑ in the ab plane and 0.23 along c, with a harmonic mean of 0.24. Their density-of-states mass, with all bands and valleys, is 0.23 mₑ. At the edge's own wavevector, the next band lies 5.16 eV higher. Among the states within 0.1 eV of the edge, that vertical distance falls to about 5.05 eV.", "The gap of these bands, 0.28 eV, is well under HSE06's with spin–orbit coupling, 1.33, so a light band's mass is probably too light."], "on_the_method": {"known_error": "These bands' gap is far from HSE06's, which our tests don't cover, and a light band's mass can then be off by a factor of two or more."}}, "run_times": {"this_property": ["r²SCAN single point with band energies, 2 runs (8 atoms, 200 k-points): 14 s (bands at 50 k-points) and 17 s (bands at 45 k-points) on 4 vCPUs.", "r²SCAN single point with band energies, 4 runs (8 atoms, 200 k-points): from 11 s (bands at 255 k-points) to 18 s (bands at 320 k-points) on 16 vCPUs, summing to 57 s.", "BoltzTraP2, band interpolation and Boltzmann transport (8 atoms, 2 bands, 554 irreducible k-points): 19 s on 4 vCPUs (AMD EPYC).", "Together these used 19 vCPU-minutes."]}}